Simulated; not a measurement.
{"formula": "HfV2", "space_group": "I4_122", "property": "an error bar on a formation energy", "method": {"name": "BEEF-vdW's ensemble, starting from the crystal as relaxed in r²SCAN", "program": "VASP 6.6.1", "settings": {"compare": "elements"}, "run_in": "BEEF-vdW", "as_run": ["Energies in BEEF-vdW, by VASP. Each spread is one standard deviation over its ensemble of functionals, with the structures and densities held.", "The crystal was relaxed again in BEEF-vdW, from its ground state's magnetic order, and its volume fell by 1.8%, its space group became I4_122 and it lost its moments.", "In BEEF-vdW the crystal relaxed again into space group I4_122. So a difference from a value for the ground state's structure may be partly the structure's."], "by_quantity": ["formation energy: BEEF-vdW, with its ensemble's spread"], "in_general": "The crystal, its elements and competing phases are relaxed in BEEF-vdW, which has an ensemble of variants (Wellendorff et al., 2012). All variants are GGAs with the same dispersion, so their spread misses shared errors. Of our 124 nonmagnetic compounds, 65% had a measured enthalpy within one spread. BEEF-vdW's formation enthalpies averaged 0.18 eV per atom too shallow for insulators, 0.12 for carbides, nitrides and borides, and about right for intermetallics. VASP gives the energies, their parts, forces and stresses, and ASE makes the ensemble's members from the parts. Our own scripts step the structures to their minima, take differences between phases, and work out the members' spread and shares."}, "notes": ["Energies in BEEF-vdW, by VASP. Each spread is one standard deviation over its ensemble of functionals, with the structures and densities held.", "It wasn't set against any competing phase.", "All the ensemble's functionals are GGAs, so its spread leaves out what a U or exact exchange would do to d or f electrons with moments. Our 124 test compounds had no moments."], "structure": {"cell": {"a": 5.403, "c": 6.892}, "sites": [["Hf", "4a", 0, 0, 0], ["V", "8f", 0.5083, 0.25, 0.125]], "relaxed_in": "r²SCAN", "starting_structure": "a measured one from the Crystallography Open Database"}, "values": {"formation_energy_in_BEEF-vdW_in_eV_per_atom": "0.033 (relaxed again into space group I4_122)", "spread_of_the_formation_energy_over_BEEF-vdW's_ensemble_in_eV_per_atom": "0.013 (relaxed again into space group I4_122)"}, "notes_on_the_results": {"notes": ["The crystal was relaxed again in BEEF-vdW, from its ground state's magnetic order, and its volume fell by 1.8%, its space group became I4_122 and it lost its moments.", "Formation energy: 0.033 eV per atom, with a spread of 0.013, from hcp Hf (space group P6_3/mmc) and bcc V (space group Im-3m).", "In BEEF-vdW the crystal relaxed again into space group I4_122. So a difference from a value for the ground state's structure may be partly the structure's."], "on_the_method": {"uncertainty_of_the_calculation": {"formation energy": "0.01 eV per atom"}}}, "run_times": {"this_calculation": ["VASP, BEEF-vdW single point, 3 runs (12 atoms, spin-polarised): from 3.3 min (36 k-points, light settings) to 8.6 min (256 k-points) on 16 vCPUs, summing to 20 min.", "The learned potential PET-OMat, finite-difference Hessian to precondition DFT's relaxation, 3 runs (12 atoms): 9 to 13 s each on 4 vCPUs, summing to 33 s.", "VASP, BEEF-vdW relaxation, 3 runs (12 atoms): from 15 min (256 k-points, 8 steps) to 40 min (96 k-points, spin-polarised, 7 steps) on 16 vCPUs, summing to 72 min.", "VASP, BEEF-vdW single point with its error ensemble, 3 runs: from 22 s (1 atom, 20×20×20 k-mesh) to 3.9 min (12 atoms, 256 k-points) on 16 vCPUs (AMD EPYC), summing to 5.6 min.", "Together these used 26 vCPU-hours."]}}